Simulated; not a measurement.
{"formula": "SbAsSe3", "space_group": "P2_1/m", "property": "refractive index and optical absorption", "method": {"name": "r²SCAN+rVV10 by independent particles, moved to HSE06's gap, without excitons, local fields, phonons or spin–orbit coupling", "program": "dft", "known_error": "In our tests on 54 crystals with direct gaps over 1.2 eV, it missed the refractive index measured below the gap by 3% on average, while Abbe numbers were about a quarter too high, and absorption near the edge was often only half the measured."}, "notes": ["Local fields would lower the index and the absorption most for light polarised perpendicular to its layers. In our tests on four layered semiconductors, that index less the one within the layers was 0.2 to 0.6 too high, so a large birefringence may be half the real one, and a small one many times too small or of the wrong sign. If p, d or f levels of Sb form a band edge, spin–orbit coupling mixes them, which can brighten a weak or forbidden transition, though not one that parity forbids, and can shrink the spread between polarisations.", "Coordinates of k are in the reciprocal axes of the conventional cell."], "caution": "The crystal's structure or ground state is in some doubt; see the notes after the results.", "structure": {"cell": {"a": 6.014, "b": 3.999, "c": 10.818, "beta": 87.35}, "sites": [["Sb", "2e", 0.2708, 0.25, 0.4328], ["As", "2e", 1.0042, 0.25, 0.8567], ["Se", "2e", 0.625, 0.25, 0.7427], ["Se", "2e", 0.764, 0.25, 1.0446], ["Se", "2e", 0.8611, 0.25, 0.3755]], "relaxed_in": "r²SCAN+rVV10", "starting_structure": "a calculated one from the Alexandria database"}, "values": {"refractive_index_at_long_wavelengths": 4.24, "electronic_permittivity": 18.1, "refractive_index_at_589_nm": 4.4, "refractive_index_at_589_nm_by_polarisation": {"at 3° from a": 3.87, "along b": 4.17, "nearly perpendicular to the ab plane": 5.14}, "birefringence_at_long_wavelengths": 0.866, "birefringence_at_589_nm": 1.273, "abbe_number": null, "onset_of_direct_absorption_at_1_per_μm_eV": 0.8, "onset_above_band_gap_eV": 0.23, "onset_of_direct_absorption_at_10_per_μm_eV": 1.27, "direct_absorption_at_589_nm_per_μm": 32, "efficiency_of_an_ideal_solar_cell_0.5_μm_thick_by_direct_absorption_percent": 14.9}, "ground_state": {"method": "r²SCAN+rVV10", "program": "dft", "energy_above_hull_meV_per_atom": 102, "magnetic_order": "none"}, "notes_on_the_results": {"notes": ["Every transition is moved up by 0.26 eV, which makes the least direct gap 0.78 eV, as in HSE06. The band gap in HSE06 is 0.57 eV, and without phonons nothing is absorbed between the two.", "The transition across r²SCAN+rVV10's least direct gap, at a point near k = (0.47, 0.14, 0.48), is weak: its Kane energy 2|p|²/m is 0.20 eV, as a mean over polarisations. The first transition at that point whose mean Kane energy is 1 eV or more lies 0.67 eV higher.", "Some polarisation reaches 1 per μm at 0.78 eV, and at 0.99 eV all of them do, a spread of 0.21 eV. The first polarisation lies at 35° from c and the last along b, 90° apart.", "Up to 8 eV, the mean ε₂, smoothed, has a peak of 22 at 2.7 eV.", "Light of 589 nm lies above the direct gap, so the index there is the real part of a complex one, which we haven't tested and which can change fast with the wavelength. The mean index doesn't rise from 656 nm to 486, where it is 4.78 and 4.62, so it has no Abbe number.", "The mean indices, the absorption, its onsets and the efficiency are from n and k averaged over the three principal polarisations, whose permittivities are the eigenvalues of the complex tensor. The electronic permittivity is the mean of those eigenvalues in the static limit, and so needn't be the mean index squared. At 589 nm the three polarisations have indices of 3.91, 4.17 and 5.10, and coefficients 4πk/λ of 25, 35 and 36 per μm. The principal polarisations aren't all linear here, so their indices differ from those of linear ones, which give the birefringence. The onsets that are given for single polarisations are for linear ones, which needn't be these. Where the polarisations differ much, a real film or powder can be far from their mean, depending on its grains' size and orientation.", "Sunlight (AM1.5G) offers 63.9 mA/cm² above the band gap of 0.57 eV, of which a film 500 nm thick on a mirror, with no reflection at its front, absorbs 54.3 by direct transitions. With only the radiative loss of a perfect absorber with that gap, a film's efficiency would be 14.9%.", "The onsets share the error of HSE06's gap. In our tests on 27 semiconductors to which it gave under 1 eV, HSE06 missed the measured gap by 0.2 eV on average.", "The remaining notes are on the crystal's structure and ground state.", "The crystal's relaxation moved far from the starting structure.", "Another structure of this formula, one from Alexandria in space group Pnma, lies 88 meV per atom below the crystal.", "In r²SCAN+rVV10, a gap as narrow as this crystal's is often half the real one, or less."]}, "run_times": {"this_property": ["HSE06 single point with band energies (10 atoms, 72 k-points, bands at 8 k-points): 65 s on 16 vCPUs (AMD EPYC).", "r²SCAN+rVV10 single point with independent-particle optics, 2 runs (10 atoms, 120 k-points): 42 s (1 k-point for the optics, 16 empty bands) and 18 min (48 empty bands) on 4 vCPUs (AMD EPYC).", "Together these used 92 vCPU-minutes."]}}